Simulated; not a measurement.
{"series": "The ions of NbF5L (L neutral), in the gas", "what_changes": "the ligand L", "about": "These values are gathered from the members' own records, and the series may have further members that aren't given here. A pair of members is compared in the methods that have both. The methods disagree on it if two put it in opposite orders, each by more than any stated margin, and it's otherwise too close to tell if one is within that margin. Signs are counted likewise. A percentage is null where the mean size is within the margin. Agreement between methods doesn't show that they're right.", "quantities": [{"quantity": "the vertical ionisation energy, in eV", "methods_and_checks": ["Single points in PySCF, in a triple-zeta basis with diffuse functions (quadruple zeta for CCSD(T)), on ωB97X-D3(BJ) structures, with a shared spin–orbit shift and, unless the value is vertical, zero-point energy. A member may never have been made. The check that follows covers only the members that are marked as within it. On 24 measured vertical ionisation energies of transition metals' compounds (d⁰ and d¹⁰ halides and oxides, metallocenes and two carbonyls), ωB97M-V is off by a mean of 0.22 eV (2.3%), which passes the limit of 5% that was set beforehand, as do its trends."], "members": [{"member": "NbF5(C2H4) (L = C2H4, ethylene)", "ωB97M-V": 11.71, "PBE0-D3(BJ)": 11.6, "r²SCAN-D4": 11.41, "B2GP-PLYP-D3(BJ)": 11.73}, {"member": "NbF5(CO) (L = CO, carbonyl)", "note": "ωB97M-V probably spreads the hole over the fluorines too widely. For 112 smaller fluorides where r²SCAN is similarly low, its vertical ionisation energy was a median 0.31 eV (2%) below CCSD(T)'s, and mostly 0.1 to 0.5 eV. In B2GP-PLYP-D3(BJ), NbF5(CO)⁺ at the neutral's structure slid away from the electronic state that it started in.", "ωB97M-V": 14.37, "PBE0-D3(BJ)": 13.83, "r²SCAN-D4": 13.24, "B2GP-PLYP-D3(BJ)": 14.71}, {"member": "NbF5(PH3) (L = PH3, phosphine)", "ωB97M-V": 11.83, "PBE0-D3(BJ)": 11.62, "r²SCAN-D4": 11.37, "B2GP-PLYP-D3(BJ)": 11.75, "CCSD(T)": 11.89}, {"member": "NbF5(PMe3) (L = PMe3, trimethylphosphine)", "ωB97M-V": 10.14, "PBE0-D3(BJ)": 9.92, "r²SCAN-D4": 9.68, "B2GP-PLYP-D3(BJ)": 10.06}, {"member": "NbF5(AsH3) (L = AsH3, arsine)", "ωB97M-V": 11.55, "PBE0-D3(BJ)": 11.43, "r²SCAN-D4": 11.23, "B2GP-PLYP-D3(BJ)": 11.53, "CCSD(T)": 11.61}, {"member": "NbF5(NH3) (L = NH3, ammine)", "ωB97M-V": 13.33, "PBE0-D3(BJ)": 12.99, "r²SCAN-D4": 12.53, "B2GP-PLYP-D3(BJ)": 13.4, "CCSD(T)": 13.5}, {"member": "NbF5(NHMe2) (L = NHMe2, dimethylamine)", "ωB97M-V": 11.61, "PBE0-D3(BJ)": 11.38, "r²SCAN-D4": 11.09, "B2GP-PLYP-D3(BJ)": 11.62}, {"member": "NbF5(NMe3) (L = NMe3, trimethylamine)", "ωB97M-V": 11.15, "PBE0-D3(BJ)": 10.93, "r²SCAN-D4": 10.68, "B2GP-PLYP-D3(BJ)": 11.15}, {"member": "NbF5(py) (L = py, pyridine)", "ωB97M-V": 10.61, "PBE0-D3(BJ)": 10.59, "r²SCAN-D4": 10.52, "B2GP-PLYP-D3(BJ)": 10.7}, {"member": "NbF5(NCMe) (L = NCMe, acetonitrile)", "note": "ωB97M-V probably spreads the hole over the fluorines too widely. For 112 smaller fluorides where r²SCAN is similarly low, its vertical ionisation energy was a median 0.31 eV (2%) below CCSD(T)'s, and mostly 0.1 to 0.5 eV. In B2GP-PLYP-D3(BJ), NbF5(NCMe)⁺ at the neutral's structure slid away from the electronic state that it started in.", "ωB97M-V": 13.46, "PBE0-D3(BJ)": 12.83, "r²SCAN-D4": 12.19, "B2GP-PLYP-D3(BJ)": 13.9}, {"member": "NbF5(OH2) (L = OH2, aqua)", "note": "In B2GP-PLYP-D3(BJ), NbF5(OH2)⁺ at the neutral's structure slid away from the electronic state that it started in.", "ωB97M-V": 14.06, "PBE0-D3(BJ)": 13.5, "r²SCAN-D4": 12.86, "B2GP-PLYP-D3(BJ)": 14.41, "CCSD(T)": 14.32}, {"member": "NbF5(OMe2) (L = OMe2, dimethyl ether)", "ωB97M-V": 11.74, "PBE0-D3(BJ)": 11.53, "r²SCAN-D4": 11.26, "B2GP-PLYP-D3(BJ)": 11.84}, {"member": "NbF5(thf) (L = thf, tetrahydrofuran)", "ωB97M-V": 11.2, "PBE0-D3(BJ)": 10.97, "r²SCAN-D4": 10.7, "B2GP-PLYP-D3(BJ)": 11.3}, {"member": "NbF5(SMe2) (L = SMe2, dimethyl sulfide)", "ωB97M-V": 10.43, "PBE0-D3(BJ)": 10.28, "r²SCAN-D4": 10.1, "B2GP-PLYP-D3(BJ)": 10.4}], "agreement": {"margin": 0.05, "all methods": {"on_each_member's_sign": {"agree": 14, "disagree": 0}, "on_each_pair's_order": {"agree": 84, "disagree": 4, "too_close_to_tell": 3}}, "PBE0-D3(BJ) against ωB97M-V": {"on_each_member's_sign": {"agree": 14, "disagree": 0}, "on_each_pair's_order": {"agree": 86, "disagree": 1, "too_close_to_tell": 4}, "mean_difference": -0.271, "mean_absolute_difference_as_percent_of_the_mean_size": 2.3, "mean_absolute_difference_in_changes_between_members_as_percent_of_their_mean_size": 13.0}, "r²SCAN-D4 against ωB97M-V": {"on_each_member's_sign": {"agree": 14, "disagree": 0}, "on_each_pair's_order": {"agree": 85, "disagree": 2, "too_close_to_tell": 4}, "mean_difference": -0.595, "mean_absolute_difference_as_percent_of_the_mean_size": 5.0, "mean_absolute_difference_in_changes_between_members_as_percent_of_their_mean_size": 26.0}, "B2GP-PLYP-D3(BJ) against ωB97M-V": {"on_each_member's_sign": {"agree": 14, "disagree": 0}, "on_each_pair's_order": {"agree": 87, "disagree": 1, "too_close_to_tell": 3}, "mean_difference": 0.0936, "mean_absolute_difference_as_percent_of_the_mean_size": 1.0, "mean_absolute_difference_in_changes_between_members_as_percent_of_their_mean_size": 11.8}, "CCSD(T) against ωB97M-V": {"on_each_member's_sign": {"agree": 4, "disagree": 0}, "on_each_pair's_order": {"agree": 6, "disagree": 0}, "mean_difference": 0.137, "mean_absolute_difference_as_percent_of_the_mean_size": 1.1, "mean_absolute_difference_in_changes_between_members_as_percent_of_their_mean_size": 7.9}}}, {"quantity": "the adiabatic ionisation energy, in eV", "methods_and_checks": ["Single points in PySCF, in a triple-zeta basis with diffuse functions (quadruple zeta for CCSD(T)), on ωB97X-D3(BJ) structures, with a shared spin–orbit shift and, unless the value is vertical, zero-point energy. A member may never have been made. Each ion has the lowest form that any start reached. Other isomers weren't searched for, and may lie lower. The check that follows covers only the members that are marked as within it. On 23 measured adiabatic ionisation energies of transition metals' compounds (small oxides, carbonyls, Cp compounds and three monofluorides), ωB97M-V is off by a mean of 0.22 eV (2.9%), which passes the limit of 5% that was set beforehand, as do its trends."], "members": [{"member": "NbF5(C2H4) (L = C2H4, ethylene)", "note": "NbF5(C2H4)⁺ has 2 stretched or broken Nb–C bonds (3.92, 4.59 Å). Without the long bonds, its pieces are NbF5 (Hirshfeld charge +0.29) and C2H4 (Hirshfeld charge +0.71). DFT tends to favour such a sharing of the charge falsely. So this value isn't comparable with an intact ion's.", "ωB97M-V": 10.07, "PBE0-D3(BJ)": 9.95, "r²SCAN-D4": 9.88, "B2GP-PLYP-D3(BJ)": 10.12}, {"member": "NbF5(CO) (L = CO, carbonyl)", "note": "NbF5(CO)⁺ has 1 stretched or broken Nb–C bond (3.52 Å) and 1 new F–C contact at a bonding distance (1.47 Å). So this value isn't comparable with an intact ion's.", "ωB97M-V": 11.85, "PBE0-D3(BJ)": 11.51, "r²SCAN-D4": 11.42, "B2GP-PLYP-D3(BJ)": 11.84}, {"member": "NbF5(PH3) (L = PH3, phosphine)", "note": "NbF5(PH3)⁺ has 1 stretched or broken Nb–P bond (4.19 Å). Without the long bond, its pieces are NbF5 (Hirshfeld charge +0.26) and PH3 (Hirshfeld charge +0.74). DFT tends to favour such a sharing of the charge falsely. So this value isn't comparable with an intact ion's.", "ωB97M-V": 9.73, "PBE0-D3(BJ)": 9.61, "r²SCAN-D4": 9.53, "B2GP-PLYP-D3(BJ)": 9.72, "CCSD(T)": 9.8}, {"member": "NbF5(PMe3) (L = PMe3, trimethylphosphine)", "note": "NbF5(PMe3)⁺ has 1 stretched or broken Nb–P bond (5.13 Å). Without the long bond, its pieces are NbF5 (Hirshfeld charge +0.08) and C3H9P (Hirshfeld charge +0.92). So this value isn't comparable with an intact ion's.", "ωB97M-V": 8.62, "PBE0-D3(BJ)": 8.44, "r²SCAN-D4": 8.36, "B2GP-PLYP-D3(BJ)": 8.63}, {"member": "NbF5(AsH3) (L = AsH3, arsine)", "note": "NbF5(AsH3)⁺ has 1 stretched or broken Nb–As bond (4.33 Å). Without the long bond, its pieces are NbF5 (Hirshfeld charge +0.21) and AsH3 (Hirshfeld charge +0.79). So this value isn't comparable with an intact ion's.", "ωB97M-V": 9.55, "PBE0-D3(BJ)": 9.51, "r²SCAN-D4": 9.5, "B2GP-PLYP-D3(BJ)": 9.61, "CCSD(T)": 9.59}, {"member": "NbF5(NH3) (L = NH3, ammine)", "note": "NbF5(NH3)⁺ has 1 stretched or broken Nb–N bond (4.54 Å). Without the long bond, its pieces are NbF5 (Hirshfeld charge +0.21) and NH3 (Hirshfeld charge +0.79). So this value isn't comparable with an intact ion's.", "ωB97M-V": 10.58, "PBE0-D3(BJ)": 10.4, "r²SCAN-D4": 10.35, "B2GP-PLYP-D3(BJ)": 10.53, "CCSD(T)": 10.61}, {"member": "NbF5(NHMe2) (L = NHMe2, dimethylamine)", "note": "NbF5(NHMe2)⁺ has 1 stretched or broken Nb–N bond (4.67 Å). Without the long bond, its pieces are NbF5 (Hirshfeld charge +0.14) and C2H7N (Hirshfeld charge +0.86). So this value isn't comparable with an intact ion's.", "ωB97M-V": 9.11, "PBE0-D3(BJ)": 8.86, "r²SCAN-D4": 8.81, "B2GP-PLYP-D3(BJ)": 9.14}, {"member": "NbF5(NMe3) (L = NMe3, trimethylamine)", "note": "NbF5(NMe3)⁺ has 1 stretched or broken Nb–N bond (4.69 Å). Without the long bond, its pieces are NbF5 (Hirshfeld charge +0.07) and C3H9N (Hirshfeld charge +0.93). So this value isn't comparable with an intact ion's.", "ωB97M-V": 8.75, "PBE0-D3(BJ)": 8.47, "r²SCAN-D4": 8.42, "B2GP-PLYP-D3(BJ)": 8.79}, {"member": "NbF5(py) (L = py, pyridine)", "note": "The methods disagree on the form of NbF5(py)⁺: another is lower in PBE0-D3(BJ) and r²SCAN-D4, by up to 0.23 eV.", "ωB97M-V": 10.2, "PBE0-D3(BJ)": 10.18, "r²SCAN-D4": 10.13, "B2GP-PLYP-D3(BJ)": 10.32}, {"member": "NbF5(NCMe) (L = NCMe, acetonitrile)", "note": "NbF5(NCMe)⁺ has 1 stretched or broken Nb–N bond (3.30 Å) and 1 new F–C contact at a bonding distance (1.46 Å). So this value isn't comparable with an intact ion's.", "ωB97M-V": 11.66, "PBE0-D3(BJ)": 11.44, "r²SCAN-D4": 11.38, "B2GP-PLYP-D3(BJ)": 11.87}, {"member": "NbF5(OH2) (L = OH2, aqua)", "note": "NbF5(OH2)⁺ has 1 stretched or broken Nb–O bond (4.31 Å) and 1 new F–H contact at a bonding distance (1.06 Å). So this value isn't comparable with an intact ion's.", "ωB97M-V": 11.71, "PBE0-D3(BJ)": 11.5, "r²SCAN-D4": 11.53, "B2GP-PLYP-D3(BJ)": 11.7, "CCSD(T)": 11.8}, {"member": "NbF5(OMe2) (L = OMe2, dimethyl ether)", "note": "NbF5(OMe2)⁺ has 1 stretched or broken Nb–O bond (4.57 Å). Without the long bond, its pieces are NbF5 (Hirshfeld charge +0.10) and C2H6O (Hirshfeld charge +0.91). So this value isn't comparable with an intact ion's.", "ωB97M-V": 10.41, "PBE0-D3(BJ)": 10.14, "r²SCAN-D4": 10.08, "B2GP-PLYP-D3(BJ)": 10.54}, {"member": "NbF5(thf) (L = thf, tetrahydrofuran)", "note": "NbF5(thf)⁺ has 1 stretched or broken Nb–O bond (4.42 Å). Without the long bond, its pieces are NbF5 (Hirshfeld charge +0.08) and C4H8O (Hirshfeld charge +0.92). So this value isn't comparable with an intact ion's.", "ωB97M-V": 10.08, "PBE0-D3(BJ)": 9.81, "r²SCAN-D4": 9.73, "B2GP-PLYP-D3(BJ)": 10.23}, {"member": "NbF5(SMe2) (L = SMe2, dimethyl sulfide)", "note": "NbF5(SMe2)⁺ has 1 stretched or broken Nb–S bond (4.48 Å). Without the long bond, its pieces are NbF5 (Hirshfeld charge +0.10) and C2H6S (Hirshfeld charge +0.90). So this value isn't comparable with an intact ion's.", "ωB97M-V": 9.12, "PBE0-D3(BJ)": 8.97, "r²SCAN-D4": 8.92, "B2GP-PLYP-D3(BJ)": 9.15}], "agreement": {"margin": 0.05, "all methods": {"on_each_member's_sign": {"agree": 14, "disagree": 0}, "on_each_pair's_order": {"agree": 82, "disagree": 3, "too_close_to_tell": 6}}, "PBE0-D3(BJ) against ωB97M-V": {"on_each_member's_sign": {"agree": 14, "disagree": 0}, "on_each_pair's_order": {"agree": 85, "disagree": 0, "too_close_to_tell": 6}, "mean_difference": -0.189, "mean_absolute_difference_as_percent_of_the_mean_size": 1.9, "mean_absolute_difference_in_changes_between_members_as_percent_of_their_mean_size": 8.7}, "r²SCAN-D4 against ωB97M-V": {"on_each_member's_sign": {"agree": 14, "disagree": 0}, "on_each_pair's_order": {"agree": 84, "disagree": 1, "too_close_to_tell": 6}, "mean_difference": -0.243, "mean_absolute_difference_as_percent_of_the_mean_size": 2.4, "mean_absolute_difference_in_changes_between_members_as_percent_of_their_mean_size": 9.8}, "B2GP-PLYP-D3(BJ) against ωB97M-V": {"on_each_member's_sign": {"agree": 14, "disagree": 0}, "on_each_pair's_order": {"agree": 86, "disagree": 0, "too_close_to_tell": 5}, "mean_difference": 0.0536, "mean_absolute_difference_as_percent_of_the_mean_size": 0.6, "mean_absolute_difference_in_changes_between_members_as_percent_of_their_mean_size": 6.7}, "CCSD(T) against ωB97M-V": {"on_each_member's_sign": {"agree": 4, "disagree": 0}, "on_each_pair's_order": {"agree": 6, "disagree": 0}, "mean_difference": 0.0575, "mean_absolute_difference_as_percent_of_the_mean_size": 0.6, "mean_absolute_difference_in_changes_between_members_as_percent_of_their_mean_size": 2.9}}}, {"quantity": "the adiabatic electron affinity, in eV", "methods_and_checks": ["Single points in PySCF, in a triple-zeta basis with diffuse functions (quadruple zeta for CCSD(T)), on ωB97X-D3(BJ) structures, with a shared spin–orbit shift and, unless the value is vertical, zero-point energy. A member may never have been made. Each ion has the lowest form that any start reached. Other isomers weren't searched for, and may lie lower. The check that follows covers only the members that are marked as within it. On 36 measured adiabatic electron affinities of transition metals' compounds (mostly oxides and carbonyls, with only two halides), ωB97M-V is off by a mean of 0.20 eV (9.8%), which passes the limit of 12% that was set beforehand, as do its trends."], "members": [{"member": "NbF5(C2H4) (L = C2H4, ethylene)", "ωB97M-V": 2.06, "PBE0-D3(BJ)": 2.06, "r²SCAN-D4": 2.03, "B2GP-PLYP-D3(BJ)": 1.94}, {"member": "NbF5(CO) (L = CO, carbonyl)", "ωB97M-V": 2.09, "PBE0-D3(BJ)": 2.18, "r²SCAN-D4": 2.17, "B2GP-PLYP-D3(BJ)": 1.98}, {"member": "NbF5(PH3) (L = PH3, phosphine)", "ωB97M-V": 1.73, "PBE0-D3(BJ)": 1.59, "r²SCAN-D4": 1.42, "B2GP-PLYP-D3(BJ)": 1.58, "CCSD(T)": 1.64}, {"member": "NbF5(PMe3) (L = PMe3, trimethylphosphine)", "ωB97M-V": 1.47, "PBE0-D3(BJ)": 1.3, "r²SCAN-D4": 1.13, "B2GP-PLYP-D3(BJ)": 1.32}, {"member": "NbF5(AsH3) (L = AsH3, arsine)", "ωB97M-V": 1.79, "PBE0-D3(BJ)": 1.63, "r²SCAN-D4": 1.45, "B2GP-PLYP-D3(BJ)": 1.64, "CCSD(T)": 1.7}, {"member": "NbF5(NH3) (L = NH3, ammine)", "ωB97M-V": 1.4, "PBE0-D3(BJ)": 1.23, "r²SCAN-D4": 0.97, "B2GP-PLYP-D3(BJ)": 1.29, "CCSD(T)": 1.34}, {"member": "NbF5(NHMe2) (L = NHMe2, dimethylamine)", "ωB97M-V": 1.44, "PBE0-D3(BJ)": 1.29, "r²SCAN-D4": 1.03, "B2GP-PLYP-D3(BJ)": 1.31}, {"member": "NbF5(NMe3) (L = NMe3, trimethylamine)", "ωB97M-V": 1.48, "PBE0-D3(BJ)": 1.31, "r²SCAN-D4": 1.07, "B2GP-PLYP-D3(BJ)": 1.33}, {"member": "NbF5(py) (L = py, pyridine)", "ωB97M-V": 1.37, "PBE0-D3(BJ)": 1.21, "r²SCAN-D4": 1.14, "B2GP-PLYP-D3(BJ)": 1.24}, {"member": "NbF5(NCMe) (L = NCMe, acetonitrile)", "note": "NbF5(NCMe)⁻ has 1 stretched or broken Nb–N bond (6.40 Å). Without the long bond, its pieces are NbF5 (Hirshfeld charge -0.90) and C2H3N (Hirshfeld charge -0.10). So this value isn't comparable with an intact ion's.", "ωB97M-V": 1.61, "PBE0-D3(BJ)": 1.51, "r²SCAN-D4": 1.22, "B2GP-PLYP-D3(BJ)": 1.46}, {"member": "NbF5(OH2) (L = OH2, aqua)", "ωB97M-V": 1.67, "PBE0-D3(BJ)": 1.53, "r²SCAN-D4": 1.29, "B2GP-PLYP-D3(BJ)": 1.55, "CCSD(T)": 1.6}, {"member": "NbF5(OMe2) (L = OMe2, dimethyl ether)", "ωB97M-V": 1.5, "PBE0-D3(BJ)": 1.35, "r²SCAN-D4": 1.09, "B2GP-PLYP-D3(BJ)": 1.37}, {"member": "NbF5(thf) (L = thf, tetrahydrofuran)", "ωB97M-V": 1.41, "PBE0-D3(BJ)": 1.23, "r²SCAN-D4": 0.99, "B2GP-PLYP-D3(BJ)": 1.27}, {"member": "NbF5(SMe2) (L = SMe2, dimethyl sulfide)", "ωB97M-V": 1.62, "PBE0-D3(BJ)": 1.44, "r²SCAN-D4": 1.22, "B2GP-PLYP-D3(BJ)": 1.48}], "agreement": {"margin": 0.05, "all methods": {"on_each_member's_sign": {"agree": 14, "disagree": 0}, "on_each_pair's_order": {"agree": 68, "disagree": 2, "too_close_to_tell": 21}}, "PBE0-D3(BJ) against ωB97M-V": {"on_each_member's_sign": {"agree": 14, "disagree": 0}, "on_each_pair's_order": {"agree": 76, "disagree": 0, "too_close_to_tell": 15}, "mean_difference": -0.127, "mean_absolute_difference_as_percent_of_the_mean_size": 8.7, "mean_absolute_difference_in_changes_between_members_as_percent_of_their_mean_size": 27.6}, "r²SCAN-D4 against ωB97M-V": {"on_each_member's_sign": {"agree": 14, "disagree": 0}, "on_each_pair's_order": {"agree": 73, "disagree": 2, "too_close_to_tell": 16}, "mean_difference": -0.316, "mean_absolute_difference_as_percent_of_the_mean_size": 20.2, "mean_absolute_difference_in_changes_between_members_as_percent_of_their_mean_size": 58.4}, "B2GP-PLYP-D3(BJ) against ωB97M-V": {"on_each_member's_sign": {"agree": 14, "disagree": 0}, "on_each_pair's_order": {"agree": 74, "disagree": 0, "too_close_to_tell": 17}, "mean_difference": -0.134, "mean_absolute_difference_as_percent_of_the_mean_size": 8.3, "mean_absolute_difference_in_changes_between_members_as_percent_of_their_mean_size": 6.7}, "CCSD(T) against ωB97M-V": {"on_each_member's_sign": {"agree": 4, "disagree": 0}, "on_each_pair's_order": {"agree": 5, "disagree": 0, "too_close_to_tell": 1}, "mean_difference": -0.0775, "mean_absolute_difference_as_percent_of_the_mean_size": 4.7, "mean_absolute_difference_in_changes_between_members_as_percent_of_their_mean_size": 8.9}}}, {"quantity": "the peak of the total cross section for ionisation by electrons, in Å²", "methods_and_checks": ["The binary-encounter-Bethe (BEB) model, on PySCF's Hartree–Fock orbitals with its threshold moved to DFT's ionisation energy, or on G₀W₀'s levels from ωB97X-D3(BJ). Both have core potentials beyond Ne. On 1 measured peak cross section of a transition metal's compound, BEB on Hartree–Fock's levels is off by 0.30 Å² (2.0%), but that is too few to judge."], "members": [{"member": "NbF5(C2H4) (L = C2H4, ethylene)", "BEB on Hartree–Fock's levels": 12.0, "BEB on G₀W₀'s levels": 14.7}, {"member": "NbF5(CO) (L = CO, carbonyl)", "BEB on Hartree–Fock's levels": 9.98, "BEB on G₀W₀'s levels": 12.3}, {"member": "NbF5(PH3) (L = PH3, phosphine)", "BEB on Hartree–Fock's levels": 11.5, "BEB on G₀W₀'s levels": 13.9}, {"member": "NbF5(PMe3) (L = PMe3, trimethylphosphine)", "BEB on Hartree–Fock's levels": 18.3, "BEB on G₀W₀'s levels": 22.0}, {"member": "NbF5(AsH3) (L = AsH3, arsine)", "BEB on Hartree–Fock's levels": 11.8, "BEB on G₀W₀'s levels": 14.2}, {"member": "NbF5(NH3) (L = NH3, ammine)", "BEB on Hartree–Fock's levels": 10.3, "BEB on G₀W₀'s levels": 12.8}, {"member": "NbF5(NHMe2) (L = NHMe2, dimethylamine)", "BEB on Hartree–Fock's levels": 14.6, "BEB on G₀W₀'s levels": 17.7}, {"member": "NbF5(NMe3) (L = NMe3, trimethylamine)", "BEB on Hartree–Fock's levels": 16.9, "BEB on G₀W₀'s levels": 20.1}, {"member": "NbF5(py) (L = py, pyridine)", "BEB on Hartree–Fock's levels": 18.0, "BEB on G₀W₀'s levels": 21.9}, {"member": "NbF5(NCMe) (L = NCMe, acetonitrile)", "BEB on Hartree–Fock's levels": 13.1, "BEB on G₀W₀'s levels": 15.9}, {"member": "NbF5(OH2) (L = OH2, aqua)", "BEB on Hartree–Fock's levels": 9.82, "BEB on G₀W₀'s levels": 12.2}, {"member": "NbF5(OMe2) (L = OMe2, dimethyl ether)", "BEB on Hartree–Fock's levels": 14.1, "BEB on G₀W₀'s levels": 17.0}, {"member": "NbF5(thf) (L = thf, tetrahydrofuran)", "BEB on Hartree–Fock's levels": 17.7, "BEB on G₀W₀'s levels": 21.4}, {"member": "NbF5(SMe2) (L = SMe2, dimethyl sulfide)", "BEB on Hartree–Fock's levels": 15.7, "BEB on G₀W₀'s levels": 18.9}], "agreement": {"BEB on G₀W₀'s levels against BEB on Hartree–Fock's levels": {"on_each_member's_sign": {"agree": 14, "disagree": 0}, "on_each_pair's_order": {"agree": 91, "disagree": 0}, "mean_difference": 2.94, "mean_absolute_difference_as_percent_of_the_mean_size": 21.3, "mean_absolute_difference_in_changes_between_members_as_percent_of_their_mean_size": 17.3}}}, {"quantity": "the mean static electronic polarisability, in Å³", "methods_and_checks": ["ωB97M-V without its VV10 term, in PySCF, with all electrons in x2c-TZVPPall and diffuse functions. The polarisability is the electronic part alone, from the dipole in small static fields. The check that follows covers only the members that are marked as within it. On 16 measured polarisabilities (of hydrides, halides, three metallocenes and OsO4), ωB97M-V is off by a mean of 0.31 Å³ (3.6%), which passes the limit of 6% that was set beforehand, as do its trends."], "members": [{"member": "NbF5(C2H4) (L = C2H4, ethylene)", "ωB97M-V": 9.96}, {"member": "NbF5(CO) (L = CO, carbonyl)", "ωB97M-V": 8.03}, {"member": "NbF5(PH3) (L = PH3, phosphine)", "ωB97M-V": 10.4}, {"member": "NbF5(PMe3) (L = PMe3, trimethylphosphine)", "ωB97M-V": 15.7}, {"member": "NbF5(AsH3) (L = AsH3, arsine)", "ωB97M-V": 11.1}, {"member": "NbF5(NH3) (L = NH3, ammine)", "ωB97M-V": 7.99}, {"member": "NbF5(NHMe2) (L = NHMe2, dimethylamine)", "ωB97M-V": 11.4}, {"member": "NbF5(NMe3) (L = NMe3, trimethylamine)", "ωB97M-V": 13.1}, {"member": "NbF5(py) (L = py, pyridine)", "ωB97M-V": 15.5}, {"member": "NbF5(NCMe) (L = NCMe, acetonitrile)", "ωB97M-V": 10.7}, {"member": "NbF5(OH2) (L = OH2, aqua)", "ωB97M-V": 7.41}, {"member": "NbF5(OMe2) (L = OMe2, dimethyl ether)", "ωB97M-V": 10.8}, {"member": "NbF5(thf) (L = thf, tetrahydrofuran)", "ωB97M-V": 13.7}, {"member": "NbF5(SMe2) (L = SMe2, dimethyl sulfide)", "ωB97M-V": 13.2}]}]}